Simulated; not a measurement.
{"step": "HCl* → Cl* + H*", "face": "tetragonal MoSi₂(112)", "about": "Part of a network of reactions for the thermal atomic layer deposition of MoSi2 on itself. The slab was cut from the crystal at rev-vdW-DF2's lattice (a = 3.215, c = 7.867 Å), and is 8.3 Å thick, with its lowest 57% of atoms held and Si outermost. In rev-vdW-DF2 it had the lowest surface energy of 19 endings of 9 low-index faces that aren't polar, each in its smallest cell, at chemical potentials midway between those of the film's equilibria with its two neighbouring solids. In rev-vdW-DF2's tests of this slab with Cl, CO and an adatom, a finer k-mesh than the energies' moved an energy of adsorption by up to 0.02 eV (1.8%), a wider cell (where the site was the same) by 0.03 eV (2.3%), and more held layers by 0.09 eV (7.4%), where the percentages are of those energies' mean size. Its outer atoms shift off their symmetric places, in patterns that lie within 0.02 eV a cell of one another. The film is taken to be this form of the crystal, though it may grow in another, or be amorphous.", "method": "Plane-wave PAW DFT in our DFT code. rev-vdW-DF2 made the structures and vibrations, from starts that learned potentials proposed, and r²SCAN+rVV10, optB88-vdW and RPBE are single points on those structures. optB88-vdW is close kin to rev-vdW-DF2, so their agreement shows little, and RPBE has no dispersion, so it binds large fragments too weakly. A star marks what is adsorbed. Each fragment is alone in its cell on a clean face, where a film that grows is crowded and rough. Energies are electronic, with no zero-point energy unless they say so. The slab is Mo24Si60, with its lowest 48 atoms held, in a cell of 1.24 nm² by 25 Å, with a dipole correction. Its k-mesh is 2×2 shifted for structures and 3×3 for energies, which are extrapolated from a Gaussian smearing of 0.2 eV. Each energy had a search for lower electronic states. rev-vdW-DF2's also tested for a magnet, and the other methods have spin only where it found one. Wavenumbers are with the slab held still, so by the reduced mass the stretch of a bond to one of its atoms is too low, by up to about half where that atom is much the lighter. Reactants and products are each at their lowest found, and apart, from runs that aren't among those timed here. Free molecules and solids were relaxed in rev-vdW-DF2 too, in cells and meshes of their own, and each method has one cutoff for them and the slab. Atoms count as bonded within 1.22 times the sum of their covalent radii plus 0.1 Å, and hollows of different stacking aren't told apart.", "search": "The learned potential PET-MAD began 18 scans and 40 guesses with the bonds half made, and refined the lowest, which it also tried at 24 other places. Another learned potential climbed from 32 copies of the lowest tops. DFT tried 3 of the lowest paths, and a lower one may exist. Moves between sites and conformers are taken to be faster than the step. One calculator jumped between all these structures, which is the likely cause of any warning on its trajectory's energy.", "known_errors": ["Against 15 barriers of small molecules on Ru, Rh, Ir and NiAl, derived from measurements (three are those of functionals that match molecular beams, one of them RPBE), the mean absolute error was 0.41 eV (46% of the mean size) in rev-vdW-DF2, 0.50 (55%) in r²SCAN+rVV10, 0.35 (39%) in optB88-vdW and 0.16 (18%) in RPBE. On average rev-vdW-DF2 put the 7 from the gas 0.56 eV (77%) too low, the 5 splittings on the surface 0.29 eV (31%) too low and the 3 recombinations 0.28 eV (22%) too high. In rev-vdW-DF2, 29 differences between them of over 0.2 eV (0.87 on average) were 58% off, and 86% had the right sign. So rev-vdW-DF2 missed our pass mark (0.2 eV and 25%, with differences under 50% off and 85% right in sign). RPBE met it. Trends between faces are barely tested. No measured case had a halogen, a precursor or a large ligand, or was on Mo or a silicide.", "A random 162 steps were searched again on PET-MAD alone, about three times as hard and from another seed. In rev-vdW-DF2 its top was over 0.1 eV lower (about 14% of a typical barrier) in 24, and that much higher in 11. Only 10 of the lower ones were converged saddles that lead to the products, and those were at most 0.5 eV lower.", "As a test of the program alone, VASP made r²SCAN+rVV10 single points on the same structures for 1099 steps of smaller fragments without spin. Its barriers differed from our DFT code's by a mean 0.004 eV (0.6% of their mean size), and by at most 0.03."], "outcome": "The top is a saddle that was converged on DFT's forces, with a negative curvature along its mode. DFT relaxations from its two sides gave the structures before and after it. Those could stop at 0.05 eV/Å, so either may be a shelf and no true minimum.", "top_above_the_reactants_eV": {"rev-vdW-DF2": 0.21, "r²SCAN+rVV10": 0.24, "optB88-vdW": 0.25, "RPBE": 0.28, "range": "0.07 eV, 29% of their mean size (0.04 eV without RPBE)"}, "top_above_the_free_molecule_eV": {"rev-vdW-DF2": -0.06, "r²SCAN+rVV10": -0.05, "optB88-vdW": -0.05, "RPBE": 0.29, "range": "0.35 eV, 311% of their mean size (0.01 eV without RPBE)", "signs": "differ, but only by RPBE's"}, "reaction_energy_eV": {"rev-vdW-DF2": -1.75, "r²SCAN+rVV10": -1.94, "optB88-vdW": -1.8, "RPBE": -1.74, "range": "0.20 eV, 11% of their mean size (0.19 eV without RPBE)", "signs": "agree"}, "rates": {"about": "By transition-state theory, at kT/h over the highest in free energy of the top and the two sides, with no tunnelling, diffusion or count of equivalent paths. Where two fragments meet, a constant is per site, and is to be multiplied by both coverages. The adsorbate's atoms vibrate harmonically on a rigid slab, with imaginary modes and those under 50 cm⁻¹ raised to that, which understates the entropy of what is loosely bound.", "°C": [200, 300, 400], "forward": {"rev-vdW-DF2_zero_point_change_to_the_top_eV": -0.07, "rev-vdW-DF2_prefactor_over_the_top_at_300_°C_per_s": "5.2e+11", "log10_rate_constant_per_s": {"rev-vdW-DF2": [10.2, 10.5, 10.7], "r²SCAN+rVV10": [9.9, 10.2, 10.4], "optB88-vdW": [9.8, 10.1, 10.4], "RPBE": [9.5, 9.9, 10.2], "range": [0.7, 0.6, 0.5], "range_without_RPBE": [0.4, 0.4, 0.3]}}, "backward": {"rev-vdW-DF2_zero_point_change_to_the_top_eV": -0.09, "rev-vdW-DF2_prefactor_over_the_top_at_300_°C_per_s": "8.2e+12", "log10_rate_constant_per_s": {"rev-vdW-DF2": [-7.1, -3.6, -1.1], "r²SCAN+rVV10": [-9.4, -5.5, -2.7], "optB88-vdW": [-8.0, -4.3, -1.7], "RPBE": [-7.7, -4.0, -1.5], "range": [2.3, 1.9, 1.6], "range_without_RPBE": [2.3, 1.9, 1.6]}}, "from_the_gas": {"about": "Of an ideal gas that is trapped at every collision, and then either leaves or takes this step, on 15 sites a nm².", "collisions_per_site_and_s_at_10_Pa": [13000.0, 12000.0, 11000.0], "log10_chance_per_collision": {"rev-vdW-DF2": [-1.3, -1.4, -1.5], "r²SCAN+rVV10": [-1.4, -1.5, -1.5], "optB88-vdW": [-1.3, -1.4, -1.5], "RPBE": [-5.0, -4.5, -4.1], "range": [3.7, 3.1, 2.6], "range_without_RPBE": [0.1, 0.1, 0.0]}}}, "in_rev-vdW-DF2": {"apart": {"HCl*": "no bond to the slab", "Cl*": "Cl to 1 Si", "H*": "H to 1 Si"}, "along_the_path": {"before": {"eV_against_the_top_on_the_structures_mesh": -0.23, "parting_Cl1–H2_Å": 1.31, "bonded": "no bond to the slab"}, "top": {"eV_against_the_top_on_the_structures_mesh": 0.0, "parting_Cl1–H2_Å": 1.47, "bonded": "Cl to 1 Si"}, "after": {"eV_against_the_top_on_the_structures_mesh": -1.37, "parting_Cl1–H2_Å": 3.33, "bonded": "Cl to 1 Si; H to 2 Si"}}, "at_the_top": {"bonds_to_the_slab_Å": {"Cl1–Si(s)": [2.61]}, "own_bonds_Å": {"Cl1–H2": 1.47}, "bader_charge_e": -0.22, "bader_charges_e": {"Cl1": -0.4, "H2": 0.19}, "work_function_eV": {"clean": 4.58, "with_it": 4.69}, "largest_move_of_a_slab_atom_Å": 0.33, "wavenumbers_cm-1": "286i 45 103 462 524 929", "structure_Å": "Cl1 0.00 0.00 2.33; H2 -0.93 0.41 1.26; Si(s) 0.89 -0.64 -0.04"}}, "notes": ["No barrier was sought between the gas and its adsorbed state."], "run_times": ["a search for a fragment's poses with the learned potential PET-MAD (86 atoms): 168 s on 16 vCPUs (AMD EPYC).", "a search for a step's saddles with the learned potential PET-MAD (86 atoms): 1,138 s on 16 vCPUs (AMD EPYC).", "rev-vdW-DF2 search for a saddle and its ends in our DFT code, with the learned potential PET-MAD choosing the steps (86 atoms): 871 s on 16 vCPUs (AMD EPYC).", "rev-vdW-DF2 relaxation of a slab in our DFT code (84 atoms): 23 s on 16 vCPUs (AMD EPYC).", "rev-vdW-DF2 single point on a slab in our DFT code, with a search for lower electronic states, 3 runs (84 to 86 atoms): 16 to 242 s each on 16 vCPUs (AMD EPYC).", "r²SCAN+rVV10 single point on a slab in our DFT code, with a search for lower electronic states, 2 runs (84 to 86 atoms): 92 to 116 s each on 16 vCPUs (AMD EPYC).", "optB88-vdW single point on a slab in our DFT code, with a search for lower electronic states, 2 runs (84 to 86 atoms): 29 to 52 s each on 16 vCPUs (AMD EPYC).", "RPBE single point on a slab in our DFT code, with a search for lower electronic states, 2 runs (84 to 86 atoms): 36 to 41 s each on 16 vCPUs (AMD EPYC).", "searches for saddles and their ends with a learned potential, and not DFT (86 atoms): 21 s on one shared H100.", "rev-vdW-DF2 force constants of an adsorbate by finite differences in our DFT code (86 atoms): 117 s on 16 vCPUs (AMD EPYC)."]}